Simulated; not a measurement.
{"series": "Knocking Br, kicked with any ligands of its own, off bare Si(100), with buckled dimers (p(2×2)), along the normal, after a modification (added Br)", "what_changes": "the coverage, and with it the site", "about": "These values are gathered from the members' own records, and the series may have further members that aren't given here. A pair of members is compared in the methods that have both. The methods disagree on it if two put it in opposite orders, each by more than any stated margin, and it's otherwise too close to tell if one is within that margin. Signs are counted likewise. A percentage is null where the mean size is within the margin. Agreement between methods doesn't show that they're right.", "quantities": [{"quantity": "the least kick that takes it off, in eV", "methods_and_checks": ["Molecular dynamics in r²SCAN in VASP, on few k-points, with each threshold found to within 3%. Where surfaces are compared, each has one site, chosen for its few bonds to the host, and beside a foreign atom if any is. It needn't be the easiest site. A group's atoms all get the same velocity, and the threshold for a recoil of just one of them could be quite different. A sample was searched again in other functionals. Three thresholds in r²SCAN were checked against electron-beam damage. A threshold's largest part is the energy to free an atom, which was checked by 24 elements' cohesive energies, without zero-point or spin–orbit terms. In r²SCAN those are a mean of 0.36 eV (6%) off, and the differences between elements 0.51 eV (25%), of which 94% have the right sign. The three thresholds meet the marks that were set beforehand, but those differences miss theirs, of 20%, so a comparison between elemental solids is rough."], "members": [{"member": "2 in the cell, or 1.7 per nm²: Br from atom 73, with 1 bond to Si", "r²SCAN": 4.76}, {"member": "4 in the cell, or 3.4 per nm²: Br from atom 72, with 1 bond to Si", "r²SCAN": 4.74}, {"member": "6 in the cell, or 5.1 per nm²: Br from atom 74, with 1 bond to Si", "r²SCAN": 4.78}, {"member": "8 in the cell, or 6.8 per nm²: Br from atom 74, with 1 bond to Si", "r²SCAN": 4.77}, {"member": "10 in the cell, or 8.5 per nm²: Br from atom 75, with 1 bond to Si", "note": "Br₃Si leaves.", "r²SCAN": 3.58}, {"member": "12 in the cell, or 10.2 per nm²: Br from atom 75, with 1 bond to Si", "note": "Br₃Si leaves. Its own record lists doubts.", "r²SCAN": 2.95}, {"member": "16 in the cell, or 13.5 per nm²: Br from atom 83, with 1 bond to Si", "r²SCAN": 5.34}]}, {"quantity": "the frozen removal energy, in eV", "methods_and_checks": ["In VASP, on few k-points. The energy to take the kicked atoms far away with every atom frozen, theirs and the slab's, as single points on the r²SCAN structure. The slab and the free atoms are each neutral, and each the lowest that a few starting spins led to. The other methods start from r²SCAN's electronic states, and only rVV10 has long-range dispersion. Nothing relaxes, so it's more than a desorption energy. It can't be measured."], "members": [{"member": "2 in the cell, or 1.7 per nm²: Br from atom 73, with 1 bond to Si", "r²SCAN": 3.64, "r²SCAN+rVV10": 3.76, "PBEsol": 3.81, "RPBE": 3.29, "HSE06": 3.59}, {"member": "4 in the cell, or 3.4 per nm²: Br from atom 72, with 1 bond to Si", "r²SCAN": 3.62, "r²SCAN+rVV10": 3.75, "PBEsol": 3.8, "RPBE": 3.25, "HSE06": 3.56}, {"member": "6 in the cell, or 5.1 per nm²: Br from atom 74, with 1 bond to Si", "r²SCAN": 3.56, "r²SCAN+rVV10": 3.7, "PBEsol": 3.76, "RPBE": 3.17, "HSE06": 3.5}, {"member": "8 in the cell, or 6.8 per nm²: Br from atom 74, with 1 bond to Si", "r²SCAN": 3.53, "r²SCAN+rVV10": 3.69, "PBEsol": 3.74, "RPBE": 3.1, "HSE06": 3.45}, {"member": "10 in the cell, or 8.5 per nm²: Br from atom 75, with 1 bond to Si", "r²SCAN": 3.56, "r²SCAN+rVV10": 3.69, "PBEsol": 3.78, "RPBE": 3.14, "HSE06": 3.49}, {"member": "12 in the cell, or 10.2 per nm²: Br from atom 75, with 1 bond to Si", "note": "Its own record lists doubts.", "r²SCAN": 3.55, "r²SCAN+rVV10": 3.68, "PBEsol": 3.77, "RPBE": 3.09, "HSE06": 3.47}, {"member": "16 in the cell, or 13.5 per nm²: Br from atom 83, with 1 bond to Si", "r²SCAN": 3.62, "r²SCAN+rVV10": 3.72, "PBEsol": 3.83, "RPBE": 3.24, "HSE06": 3.56}], "agreement": {"margin": 0.1, "all methods": {"on_each_member's_sign": {"agree": 7, "disagree": 0}, "on_each_pair's_order": {"agree": 0, "disagree": 0, "too_close_to_tell": 21}}, "r²SCAN+rVV10 against r²SCAN": {"on_each_member's_sign": {"agree": 7, "disagree": 0}, "on_each_pair's_order": {"agree": 0, "disagree": 0, "too_close_to_tell": 21}, "mean_difference": 0.13, "mean_absolute_difference_as_percent_of_the_mean_size": 3.6, "mean_absolute_difference_in_changes_between_members_as_percent_of_their_mean_size": null}, "PBEsol against r²SCAN": {"on_each_member's_sign": {"agree": 7, "disagree": 0}, "on_each_pair's_order": {"agree": 0, "disagree": 0, "too_close_to_tell": 21}, "mean_difference": 0.201, "mean_absolute_difference_as_percent_of_the_mean_size": 5.6, "mean_absolute_difference_in_changes_between_members_as_percent_of_their_mean_size": null}, "RPBE against r²SCAN": {"on_each_member's_sign": {"agree": 7, "disagree": 0}, "on_each_pair's_order": {"agree": 1, "disagree": 0, "too_close_to_tell": 20}, "mean_difference": -0.4, "mean_absolute_difference_as_percent_of_the_mean_size": 11.2, "mean_absolute_difference_in_changes_between_members_as_percent_of_their_mean_size": null}, "HSE06 against r²SCAN": {"on_each_member's_sign": {"agree": 7, "disagree": 0}, "on_each_pair's_order": {"agree": 1, "disagree": 0, "too_close_to_tell": 20}, "mean_difference": -0.0657, "mean_absolute_difference_as_percent_of_the_mean_size": 1.8, "mean_absolute_difference_in_changes_between_members_as_percent_of_their_mean_size": null}}}]}